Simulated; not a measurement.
{"formula": "BaZrO3", "space_group": "Pm-3m", "property": "the electronic and static permittivities, Born charges and optical vibrations at Γ", "method": {"name": "the dielectric response, starting from the crystal as relaxed in PBEsol", "program": "our DFT code", "run_in": "PBEsol", "as_run": ["Our DFT code calculated the response to a field and the vibrations at Γ by perturbation theory in PBEsol, for the relaxed crystal."], "by_quantity": ["birefringence: PBEsol, of the electrons alone, at long wavelengths; in size", "refractive index: PBEsol, of the electrons alone, at long wavelengths"], "in_general": "Perturbation theory gives the electronic permittivity and, except in most magnets, the Born charges. Where it can't take the ground state's functional, another stands in. Harmonic vibrations give the ions' part. Against measurements, r²SCAN's electronic permittivity was typically 5% off (HSE06's 2%), at worst 31% high or 66% low, and the top frequency 3%. Across 120 crystals, r²SCAN's static permittivity was typically 4% off below 20, and 21% above. Our DFT code gives the electrons' response and force constants. A repeat uses VASP. Our own scripts take slopes where runs give only forces or Berry phases, impose symmetry and sum rules, find the modes, and apply Gonze and Lee's formulas."}, "notes": ["Our DFT code calculated the response to a field and the vibrations at Γ by perturbation theory in PBEsol, for the relaxed crystal."], "structure": {"cell": {"a": 4.181}, "sites": [["Ba", "1a", 0, 0, 0], ["Zr", "1b", 0.5, 0.5, 0.5], ["O", "3c", 0, 0.5, 0.5]], "relaxed_in": "PBEsol", "starting_structure": "a measured one from the Crystallography Open Database"}, "values": {"electronic_permittivity": 4.93, "static_permittivity": 75.0, "refractive_index": 2.221, "birefringence": 0, "lowest_optical_vibration_at_Γ_in_cm⁻¹": 88, "highest_vibration_at_Γ_without_the_longitudinal_shift_in_cm⁻¹": 502, "highest_vibration_at_Γ_with_the_longitudinal_shift_in_cm⁻¹": 691}, "notes_on_the_results": {"notes": ["Electronic permittivity ε∞, with the ions held: 4.93. Well below the gap and above the vibrations, the mean gives a refractive index of 2.221.", "Born charges in e, as means over directions: Ba +2.75, Zr +6.10, O −2.95 (principal values −4.82, −2.02 and −2.02).", "Static permittivity, with the ions free and the cell held: 75.0. Of the 70.0 that the ions add to the mean, 49.3 comes from the vibration at 88 cm⁻¹ (kinetic energy 49% O and 42% Ba) and 18.3 from that at 189 cm⁻¹ (57% Zr and 35% O). The polar vibrations' mean frequency, weighted by what each adds and taken over inverse squares, is 101 cm⁻¹.", "Optical vibrations at Γ, without the longitudinal shift, in cm⁻¹: 88* (×3), 175 (×3), 189* (×3), 502* (×3). Those marked * are infrared-active. The lowest one's kinetic energy is 49% O and 42% Ba, and the highest one's 98% O. With the field that a long polar wave brings, the highest frequency in any direction is 691 cm⁻¹, and that vibration's kinetic energy is 87% O and 12% Zr."]}, "run_times": {"this_calculation": ["Our DFT code, PBEsol DFPT Γ-point phonons, permittivity and Born charges with their ground state (5 atoms, 128 k-points, 128-point k-mesh for the field's response in a reduced basis): 25 s on 4 vCPUs (Intel Xeon)."]}}